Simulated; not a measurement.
{"formula": "Sc8PdZn2", "space_group": "C2/m", "property": "Bader charges", "method": {"name": "r²SCAN, with Bader's analysis of the density", "program": "our DFT code", "known_error": "In our tests on over 100 crystals, our DFT code's and VASP's mean charges of an element differed by 0.01 e in the median, and by about 0.3 e at most, in perchlorates, where our DFT code's match a calculation with all the electrons."}, "notes": ["Sites are numbered by element in the order of the structure's list, and are given only where an element's atoms differ by 0.05 e or more.", "A Bader charge is not an oxidation state: in a salt it's usually smaller, and in an alloy it also counts how the atoms share the space.", "Our own script averages the atoms' charges, and gives any maximum of the density on a bond between two like atoms of a non-metal or metalloid to those atoms.", "Electrons between the atoms, as in an electride, count as an atom's unless the density has a maximum there."], "caution": "The crystal's structure or ground state is in some doubt; see the notes after the results.", "structure": {"cell": {"a": 16.216, "b": 4.802, "c": 6.405, "beta": 110.37}, "sites": [["Sc", "4i", 0.0922, 0, 0.4485], ["Sc", "4i", 0.1653, 0, 0.9675], ["Sc", "4i", 0.3034, 0, 0.6975], ["Sc", "4i", 0.476, 0, 0.2207], ["Pd", "2a", 0, 0, 0], ["Zn", "4i", 0.3212, 0, 0.2977]], "relaxed_in": "r²SCAN", "starting_structure": "a calculated one from the Alexandria database"}, "values": {"mean_charges_e": {"Sc": 1.13, "Pd": -3.44, "Zn": -2.79}, "charges_of_unlike_sites_e": {"Sc1": 0.96, "Sc2": 1.25, "Sc3": 1.12, "Sc4": 1.17}, "mean_basin_volumes_Å3": {"Sc": 15.4, "Pd": 40.3, "Zn": 35.3}}, "ground_state": {"method": "r²SCAN", "program": "our DFT code", "energy_above_hull_meV_per_atom": 65, "magnetic_order": "ferromagnetic"}, "notes_on_the_results": {"notes": ["The remaining notes are on the crystal's structure and ground state.", "DFT often gives a metal weak moments that the real one lacks, so this one's may not be real."]}, "run_times": {"this_property": ["Our DFT code, r²SCAN single point with Bader charges (11 atoms, 384 k-points, spin-polarised): 63 s on 16 vCPUs (AMD EPYC)."]}}